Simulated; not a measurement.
{"formula": "Cr3C2", "space_group": "Pnma", "property": "the elastic constants, and the bulk, shear and Young's moduli, in a hybrid", "method": {"name": "small strains in a hybrid, starting from the crystal as relaxed in r²SCANh", "program": "dft", "run_in": "r²SCANh", "in_general": "The crystal is strained slightly along each independent direction, in the hybrid that relaxed it and its own magnetic order. Each cell's atoms are relaxed on a coarse k-mesh, and r²SCAN's change of stress on a fine one corrects for that, except in a magnetic or correlated insulator, or where a strain nearly closes r²SCAN's gap. The moduli are Hill's means at 0 K. The DFT code relaxes the crystal and each strained cell's atoms, and gives the stresses. Our own scripts combine them and fit the constants.", "caveats": ["Those differ slightly, which adds to the error of any difference between the runs, and can by itself fail a check."]}, "caution": "Some of these results are doubtful; see the notes after them.", "structure": {"cell": {"a": 5.636, "b": 2.787, "c": 11.662}, "sites": [["Cr", "4c", 0.0375, 0.25, 0.0971], ["Cr", "4c", 0.1665, 0.25, 0.7278], ["Cr", "4c", 0.3642, 0.25, 0.9287], ["C", "4c", 0.1073, 0.25, 0.2941], ["C", "4c", 0.2236, 0.25, 0.5466]], "relaxed_in": "r²SCANh", "starting_structure": "a measured one from the Crystallography Open Database"}, "values": {"bulk_modulus_in_GPa": null, "shear_modulus_in_GPa": null, "Young's_modulus_in_GPa": null}, "notes_on_the_results": {"notes": ["There are no reliable elastic constants in r²SCANh. A strained cell lies 2.9 meV per atom lower than it would if its stress were linear in the strain, so the stresses give no reliable elastic constants. That can happen where a strain lets an open shell's orbitals or spins settle into another state, or where the crystal is near an instability.", "A linear fit to the stresses all the same gives, in GPa, C₁₁ = 157, C₁₂ = 105, C₁₃ = 128, C₂₂ = 570, C₂₃ = 95.6, C₃₃ = 401, C₄₄ = 188, C₅₅ = 148, C₆₆ = 205 (atoms relaxed under strains of about 2%, x along a and y in the plane of a and b). Hill's mean of those gives a bulk modulus of 174 GPa and a shear modulus of 140 GPa. These numbers may be far off, and don't count as results."]}, "run_times": {"this_calculation": ["r²SCAN relaxation in a fixed cell for the elastic constants, 7 runs (20 atoms, 1,050 k-points, spin-polarised): from 12 min (7 steps) to 23 min (6 steps) on 16 vCPUs, summing to 2.0 h.", "r²SCANh relaxation in a fixed cell for the elastic constants, 7 runs (20 atoms, 24 k-points, spin-polarised): from 6.6 min (6 steps) to 19 min (10 steps) on 16 vCPUs, summing to 87 min.", "r²SCAN single point for the elastic constants, 13 runs (20 atoms, spin-polarised): from 18 s (24 k-points) to 27 s (30 k-points) on 4 vCPUs (AMD EPYC), summing to 4.8 min.", "r²SCAN single point for the elastic constants, 7 runs (20 atoms, 1,050 k-points, spin-polarised): 2.0 to 7.5 min each on 16 vCPUs, summing to 32 min.", "r²SCANh single point for the elastic constants, 6 runs (20 atoms, 30 k-points, spin-polarised): 3.0 to 5.6 min each on 16 vCPUs (AMD EPYC), summing to 25 min.", "Together these used 71 vCPU-hours."]}}